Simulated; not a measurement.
{"formula": "SrGaAlTe4", "space_group": "P4/nbm", "property": "relaxed structure and formation energy", "method": {"name": "r²SCAN+rVV10", "program": "dft", "known_error": "On compounds with a large volume per atom in our tests, it missed measured formation enthalpies by 0.06 eV per atom and volumes by 1.7% on average. Its competing phases and elements may have used any of our builds. Put on one zero, their energies agreed within 0.13 meV per atom in nine of ten, but about one magnetic run in fifty ended in another state."}, "notes": ["A learned potential took the relaxation's first steps, and DFT finished it. No distortion of lower symmetry was looked for, except any that an order of spins or orbitals brings, so the crystal may be unstable against one.", "The values with spin–orbit coupling rest on a further run, with no atom moved. All the others leave it out.", "The hull is built from a list of measured and predicted phases of these elements, in the same method. Most of those were relaxed by a learned potential and then loosely by DFT, which in a few left the potential's cell as it was.", "Our list of phases has no other structure of this formula, so none was compared.", "Without spin–orbit coupling, a narrow gap in r²SCAN+rVV10 of a compound of Sb, Te, Hg or Tl can be too wide as well as too narrow.", "With spin–orbit coupling a gap in r²SCAN+rVV10 is usually too narrow, so it needn't be nearer the real one than the gap without."], "structure": {"origin_choice": 2, "cell": {"a": 8.263, "c": 6.711}, "sites": [["Sr", "2a", 0.25, 0.25, 0], ["Ga", "2c", 0.75, 0.25, 0], ["Al", "2d", 0.75, 0.25, 0.5], ["Te", "8m", 0.076, 0.924, 0.2503]], "relaxed_in": "r²SCAN+rVV10", "before_relaxation": {"source": "a calculated one, made by putting other elements into a structure from the Materials Project or the Crystallography Open Database and relaxing it with the learned potential PET-OMat", "space_group": "P4/nbm", "origin_choice": 2, "cell": {"a": 8.396, "c": 6.759}, "sites": [["Sr", "2a", 0.25, 0.25, 0], ["Ga", "2c", 0.75, 0.25, 0], ["Al", "2d", 0.75, 0.25, 0.5], ["Te", "8m", 0.0763, 0.9237, 0.2509]]}}, "values": {"formation_energy_eV_per_atom": -0.937, "energy_above_hull_meV_per_atom": 1, "cohesive_energy_eV_per_atom": 3.61, "band_gap_eV": 1.19, "gap_is_direct": false, "least_direct_gap_eV": 1.21, "density_g_per_cm3": 5.04, "volume_Å3_per_atom": 32.73, "magnetic_order": "none", "formation_energy_with_spin_orbit_eV_per_atom": -0.928, "band_gap_with_spin_orbit_eV": 1.0, "least_direct_gap_with_spin_orbit_eV": 1.0, "dimensions_of_bonding": 3, "is_polar": false, "nearest_neighbours_Å": {"Al–Te": 2.63, "Ga–Te": 2.64, "Sr–Te": 3.49}, "neighbours": {"Sr": "8 Te at 3.49 Å", "Ga": "4 Te at 2.64 Å [GaTe₄ tetrahedron, angles 101 to 114°]", "Al": "4 Te at 2.63 Å [AlTe₄ tetrahedron, angles 101 to 114°]", "Te": "1 Al at 2.63 Å, 1 Ga at 2.64 Å (Al–Te–Ga 79°) and 2 Sr at 3.49 Å"}, "shortest_distances_of_other_pairs_Å": {"Ga–Al": 3.36}, "lowest_mixture_of_other_formulas": [{"formula": "SrAl2Te4", "space_group": "P4/nbm", "share_of_atoms": 0.5, "formation_energy_eV_per_atom": -1.0, "structure_is_by_analogy": true}, {"formula": "SrGa2Te4", "space_group": "Cccm", "share_of_atoms": 0.5, "formation_energy_eV_per_atom": -0.876, "structure_is_from": "the Materials Project"}], "energy_above_that_mixture_meV_per_atom": 1}, "notes_on_the_results": {"notes": ["Through its 8 Te, Sr shares edges with 4 Sr and 4 Ga, and corners with 8 Al. Through its 4 Te, Ga shares edges with 4 Sr and 2 Al. Through its 4 Te, Al shares edges with 2 Ga, and corners with 8 Sr.", "The formation energy is relative to fcc Sr (ferromagnetic in r²SCAN+rVV10, unlike the real metal; the moments lower that metal by about 8 meV per Sr atom), α-Ga, fcc Al and trigonal Te.", "No moments survive from a start with parallel spins.", "The band gap is indirect, from a point near k = (0.25, 0.25, 0) to Γ. At their nearest, the two edges' k-points lie 0.27 Å⁻¹ apart. The least direct gap lies at Γ. Here k is in the reciprocal axes of the conventional cell."]}, "run_times": {"relaxation_and_ground_state": ["The learned potential PET-MAD, first guess at the structure, which DFT may not use (14 atoms): 14 s on 4 vCPUs (Intel Xeon).", "r²SCAN+rVV10 single point, 3 runs (14 atoms): from 9 s (3×3×3 k-mesh) to 21 s (96 k-points) on 4 vCPUs (AMD EPYC), summing to 46 s.", "r²SCAN+rVV10 relaxation (14 atoms, 24 k-points, 5 steps): 18 s on 4 vCPUs (AMD EPYC).", "r²SCAN+rVV10 single point with band energies (14 atoms, 24 k-points, bands at 35 k-points): 11 s on 16 vCPUs (AMD EPYC).", "r²SCAN+rVV10 single point with band energies, 2 runs (14 atoms, 24 k-points): 15 s (bands at 8 k-points) and 19 s (bands at 18 k-points) on 4 vCPUs (AMD EPYC).", "r²SCAN+rVV10+SOC single point with band energies, 2 runs (14 atoms, 3×3×3 k-mesh): 17 s (bands at 10 k-points) and 17 s (with a search for the band edges over many further k-points) on 16 vCPUs (AMD EPYC).", "Together these used 19 vCPU-minutes."]}}